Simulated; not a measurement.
{"formula": "Cu3Sn", "space_group": "P6_3/mmc", "property": "dilute substitutional solute", "of": {"solute": "In"}, "method": {"name": "r²SCAN supercell, relaxed in a fixed cell and corrected for its strain", "program": "dft", "known_error": "In pure non-magnetic metals, plain r²SCAN missed 22 measured heats of solution by 0.13 eV on average and up to 0.5, 32 changes of volume by 0.6 Å³ and up to 3.8, with transition metals' the worst, and 18 bindings with a vacancy by 0.07 eV and up to 0.2, and all three heats at saturation were 0.3 to 0.7 eV too high; no compound was checked."}, "notes": ["One atom of In took the place of one of Sn or Cu in a supercell of 48 atoms that repeats every 9.5 Å, and the atoms were relaxed in the fixed cell. Each of two unlike sites was calculated.", "The values leave out spin–orbit coupling.", "The remaining notes are on the crystal's structure and ground state.", "r²SCAN puts grey tin, the reference for Sn, about 0.1 eV per atom too far below white tin, the metal (against the real difference in Mehl et al., arXiv:2010.07168). So a metal's formation energy can be about 0.1 eV too high for each Sn atom, as our fit to measured intermetallics also finds, with a wide scatter. That changes its energy above the hull only where elemental Sn is a competing phase."], "values": {"replaces": "Sn", "heat_of_solution_from_its_element_eV": -0.19, "chemical_potential_of_the_replaced_atom_for_that_heat_from_its_element_eV": 0.0, "heat_of_solution_at_saturation_eV": -0.06, "change_of_volume_Å3_per_solute_atom": -1.1}, "structure": {"cell": {"a": 5.512, "c": 4.27}, "sites": [["Cu", "6h", 0.8446, 0.6892, 0.25], ["Sn", "2c", "1/3", "2/3", 0.25]], "relaxed_in": "r²SCAN", "starting_structure": "a calculated one from the Materials Project"}, "ground_state": {"method": "r²SCAN", "program": "dft", "energy_above_hull_meV_per_atom": 26, "magnetic_order": "none"}, "notes_on_the_results": {"notes": ["Its heat of solution on Sn is −0.19 eV, counted from tetragonal In (space group I4/mmm), so dissolving it gives off heat. By these energies the host lies above a mixture of other phases, and so can't grow in equilibrium. The conditions that those would set stand in for its growth, with a chemical potential, counted from the element at 0 K, of 0.00 eV for Sn. The heat would be 0.98 eV on Cu. At saturation the heat on Sn is −0.06 eV, with chemical potentials, counted from the elements at 0 K, of −0.13 eV for In and 0.00 eV for Sn, in equilibrium with elemental Cu, elemental Sn and solid Cu₇In₃ from the Materials Project. With little or no cost even then, it may dissolve far beyond the dilute limit, or form a compound that isn't listed. The host lies 26 meV per atom above its competing phases of other formulas, and is taken as level with them for the chemical potentials, which is a convention: setting them by the host and some of those phases could move a heat by many times that much.", "With the In on Sn, relaxing moves the nearest atoms: 12 Cu by 0.01 Å outwards. The In stays on the site, and as nearest neighbours has 12 Cu at 2.75 Å. By the cell's stress and the host's bulk modulus, each atom of In would shrink the crystal by 1.1 Å³, or 7% of a mean atom's volume. This state has no moments, and no run started with one on the solute.", "On Cu the In would change the volume by +13.0 Å³, and has 8 Cu at 2.63 to 3.06 Å and 4 Sn at 2.93 to 2.95 Å.", "No site between the atoms was calculated. Each cell was relaxed again after the In had been pushed 0.3 Å off its place, so that no symmetry could hold it. That gained no more than 0.02 eV. A lower form may still have been missed. Zero-point motion and the entropy of vibrations are left out."]}, "run_times": {"this_property": ["Choice of a supercell: 2 s on 16 vCPUs (Intel Xeon).", "r²SCAN single point, 3 runs (8 atoms, 1,296 k-points): 19 to 21 s each on 4 vCPUs (AMD EPYC), summing to 59 s.", "r²SCAN single point, 4 runs (48 atoms): from 54 s (3×3×3 k-mesh, spin-polarised) to 4.8 min (6×6×6 k-mesh) on 16 vCPUs (AMD EPYC), summing to 9.0 min.", "r²SCAN relaxation in a fixed cell, 6 runs (48 atoms, 3×3×3 k-mesh): from 33 s (4 steps) to 95 s (5 steps) on 16 vCPUs (AMD EPYC), summing to 6.1 min.", "Together these used 4.1 vCPU-hours.", "Its runs, timed or not, include those on the perfect crystal, but not any shared ones behind its elements' energies and its competing phases."]}}